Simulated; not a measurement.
{"molecule": "ZrF4(NHMe2)", "what": "The cross section and rate for the ionisation of (dimethylamine)tetrafluorozirconium by electrons, with its polarisability, in the gas", "formula": "C2H7F4NZr", "ligands": {"NHMe2": "dimethylamine"}, "about": "Each species is calculated as one molecule in vacuum, in its lowest form found. Molecules are chosen to fill series, and some have never been made.", "series": ["The ions of MF4(NHMe2), in the gas", "The ions of Zr(NHMe2)X4, in the gas", "The ions of ZrF4L (L neutral), in the gas"], "method": {"structure": "The lowest form found of the neutral, a singlet, from starts that the learned potential OrbMol-v2 proposed. It was relaxed in ωB97X-D3(BJ), in PySCF.", "cross_section": "The binary-encounter-Bethe (BEB) model of Kim and Rudd (Phys. Rev. A 50, 3954), a formula with no fitted constant, on the binding and kinetic energies of Hartree–Fock orbitals from PySCF 2.15.1. Those are in def2-TZVP. The level with the largest share (99%) of the orbital that ωB97X-D3(BJ)'s ion lacks is moved to ωB97M-V's vertical ionisation energy, as is any that lies above that, and the others keep Hartree–Fock's energies, which are often too deep. The rates depend strongly on those levels, so they're rougher than the peak. It's the total over all the ions that a collision gives, but leaves out excitation followed by autoionisation. Orbitals of like energies are listed together. Atoms beyond Ne have that basis uncontracted, and SBKJC core potentials, after Huo and Kim (Chem. Phys. Lett. 319, 576). Ionisation from those cores is left out.", "on_G₀W₀'s_levels": "The same sum, on ωB97X-D3(BJ)'s orbitals in that basis, with their binding energies from PySCF's G₀W₀ (density-fitted, by analytic continuation), and with no level moved. Each estimates a band of the photoelectron spectrum, without spin–orbit coupling, though beyond about 20 eV a real band often breaks up into satellites. Levels that DFT puts deeper than 40 eV only keep DFT's energies, and are marked so. A level's make-up is Löwdin's, in the free atoms' orbitals.", "dipole_and_polarisability": "ωB97M-V without its VV10 term, in PySCF, with all electrons in x2c-TZVPPall and diffuse functions. The polarisability is the electronic part alone, from the dipole in small static fields."}, "checks_against_measurements": ["On 1 measured peak cross section of a transition metal's compound, BEB on Hartree–Fock's levels is off by 0.30 Å² (2.0%), but that is too few to judge. BEB on G₀W₀'s levels is off by 9.7%.", "The rates, and the cross sections away from the peak, aren't checked.", "On 23 measured first photoelectron bands of transition metals' compounds (mostly closed shells), G₀W₀ is off by a mean of 0.25 eV (2.6%) and at most 0.7 eV, which passes the limit of 5% that was set beforehand. Their deeper levels aren't checked.", "On 16 measured polarisabilities (of hydrides, halides, three metallocenes and OsO4), ωB97M-V is off by a mean of 0.31 Å³ (3.6%), which passes the limit of 6% that was set beforehand, as do its trends. It had no case like this one, so this counts as unchecked."], "vertical_ionisation_energy_eV": {"ωB97M-V": 11.22, "PBE0-D3(BJ)": 10.96, "r²SCAN-D4": 10.65, "B2GP-PLYP-D3(BJ)": 11.23}, "Hartree–Fock_orbitals_[binding_eV,kinetic_eV,electrons]": [[12.8, 44.0, 2, "moved to the ionisation energy"], [15.1, 34.8, 4], [15.8, 32.5, 2], [16.4, 80.9, 6], [16.7, 80.8, 6], [17.1, 57.7, 2], [17.1, 77.7, 2], [17.4, 75.0, 2], [17.9, 56.6, 2], [17.9, 76.8, 6], [18.6, 41.1, 2], [19.7, 33.5, 2], [24.7, 37.7, 2], [27.0, 37.1, 2], [34.4, 47.5, 2], [39.6, 89.2, 6], [41.7, 105.5, 2], [45.0, 59.3, 6], [70.7, 27.8, 2], [307.1, 435.9, 4], [425.1, 601.9, 2], [714.4, 1013.4, 8]], "BEB_cross_section_Å²": {"12 eV": 0.064, "15 eV": 0.319, "20 eV": 2.17, "30 eV": 6.68, "50 eV": 11.4, "70 eV": 13.3, "100 eV": 14.0, "200 eV": 12.4, "500 eV": 7.92, "1000 eV": 4.98}, "its_peak": {"eV": 102, "Å²": 14.0}, "BEB_rate_coefficient_for_Maxwellian_electrons_m³_per_s": {"kT = 2 eV": {"value": 6.7e-17, "with_the_methods'_highest_and_lowest_ionisation_energies": [6.6e-17, 8.6e-17]}, "kT = 3 eV": {"value": 8.4e-16, "with_the_methods'_highest_and_lowest_ionisation_energies": [8.4e-16, 9.6e-16]}, "kT = 5 eV": {"value": 8.4e-15, "with_the_methods'_highest_and_lowest_ionisation_energies": [8.4e-15, 8.9e-15]}, "kT = 10 eV": {"value": 6.3e-14, "with_the_methods'_highest_and_lowest_ionisation_energies": [6.3e-14, 6.5e-14]}}, "on_G₀W₀'s_levels": {"G₀W₀_levels_[binding_eV,kinetic_eV,electrons,make-up]": [[11.6, 48.2, 2, "55% N 2p"], [13.9, 79.2, 4, "86% F 2p"], [14.2, 58.1, 2, "46% F 2p, 29% C 2p"], [14.2, 67.4, 2, "63% F 2p"], [14.4, 78.1, 6, "86% F 2p"], [14.7, 60.0, 2, "51% F 2p"], [15.0, 45.2, 2, "40% C 2p, 29% F 2p"], [15.0, 73.6, 4, "78% F 2p"], [15.2, 64.0, 2, "62% F 2p"], [15.6, 76.9, 6, "82% F 2p"], [16.5, 37.8, 2, "43% C 2p, 28% N 2p"], [17.1, 32.0, 2, "43% C 2p, 23% N 2p"], [18.2, 33.2, 2, "35% N 2p, 33% C 2p"], [22.3, 38.6, 2, "36% H 1s, 28% C 2s"], [24.1, 38.3, 2, "48% C 2s, 30% H 1s"], [29.8, 48.3, 2, "47% N 2s, 20% C 2s"], [34.7, 102.5, 6, "79% F 2s"], [35.7, 106.8, 2, "89% F 2s"], [39.7, 47.0, 6, "82% Zr 4p"], [62.0, 27.8, 2, "97% Zr 4s", "DFT's"], [281.0, 435.5, 4, "99% C 1s", "DFT's"], [393.8, 601.4, 2, "100% N 1s", "DFT's"], [672.8, 1012.9, 8, "100% F 1s", "DFT's"]], "BEB_cross_section_Å²": {"12 eV": 0.0297, "15 eV": 0.455, "20 eV": 3.46, "30 eV": 8.62, "50 eV": 13.9, "70 eV": 15.8, "100 eV": 16.4, "200 eV": 14.4, "500 eV": 9.09, "1000 eV": 5.69}, "its_peak": {"eV": 98, "Å²": 16.4}, "BEB_rate_coefficient_for_Maxwellian_electrons_m³_per_s": {"kT = 2 eV": 9.3e-17, "kT = 3 eV": 1.2e-15, "kT = 5 eV": 1.2e-14, "kT = 10 eV": 8.2e-14}, "agreement": "Its first level, at 11.57 eV, is 3% above ωB97M-V's vertical ionisation energy. Its peak is 18% above that on Hartree–Fock's levels, and its rate at kT = 3 eV is 47% above theirs."}, "in_ωB97M-V": {"dipole_moment_D": 5.56, "mean_polarisability_Å³": 10.5}, "atoms_in_ωB97X-D3(BJ)_Å": "Zr 0.000 0.000 0.000; F 1.817 -0.597 -0.218; F -0.602 1.342 -1.243; F -0.935 -1.530 -0.689; F -0.720 0.035 1.787; C 0.221 2.998 1.262; N 1.165 1.930 0.883; C 2.058 1.564 1.997; H -0.383 3.277 0.389; H -0.444 2.616 2.049; H 0.748 3.889 1.643; H 1.736 2.267 0.112; H 2.598 2.443 2.391; H 2.783 0.814 1.653; H 1.454 1.130 2.806", "run_times": ["ωB97X-D3(BJ) relaxations of a neutral species, with its vibrations, and its single points in four functionals and with spin–orbit coupling, and its ions at that structure, its Hartree–Fock orbitals and its dipole in small fields, in PySCF (15 atoms): 906 s on 8 vCPUs (AMD EPYC).", "ωB97X-D3(BJ) single points of a neutral and its cation, with the neutral's Hartree–Fock orbitals and G0W0 levels, in PySCF (15 atoms): 135 s on 8 vCPUs (AMD EPYC)."]}